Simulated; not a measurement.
{"formula": "KEu2F8", "space_group": "C2/m", "property": "plasma frequency and Fermi velocity", "method": {"name": "r²SCAN", "program": "The DFT code and BoltzTraP2 26.3.1", "known_error": "In our tests on 28 metals, its plasma frequencies missed the measured ones by 13% in the median and were mostly too high, most of all in the magnets Fe and FeSn, at 1.7 and 2.6 times the measured."}, "notes": ["BoltzTraP2 interpolated the bands from 1008 irreducible k-points. The sums over the Fermi surface are at 300 K, without spin–orbit coupling. The plasma frequency is Drude's, unscreened. All electrons are taken to have one mean free path λ, which isn't calculated. Correlations that make electrons heavier are left out.", "r²SCAN puts europium's filled 4f states too high, so the real crystal may be a semiconductor, with no Fermi surface.", "These are the figures of the magnetic order that is given, and can change much with that order.", "The remaining notes are on the crystal's structure and ground state.", "r²SCAN can make the volume of a compound of divalent Eu 5% too small. It also binds trivalent Eu too weakly, by about 0.6 eV for each Eu atom beyond its usual error, in our test against measurement.", "r²SCAN can choose the wrong magnetic order in a metal."], "caution": "The crystal's structure or ground state is in some doubt; see the notes after the results.", "values": {"plasma_frequency_eV": 0.46, "rms_fermi_velocity_1e5_m_per_s": 0.34, "resistivity_times_mean_free_path_1e-16_ohm_m2": 87.2, "lowest_plasma_frequency_eV": 0.21, "highest_plasma_frequency_eV": 0.69, "resistivity_times_mean_free_path_along_best_axis_1e-16_ohm_m2": 40.7, "resistivity_times_mean_free_path_along_worst_axis_1e-16_ohm_m2": 301, "spin_polarisation_of_current_percent": 100}, "structure": {"cell": {"a": 6.935, "b": 10.722, "c": 4.334, "beta": 98.61}, "sites": [["K", "2a", 0, 0, 0], ["Eu", "4h", 0, 0.325, 0.5], ["F", "4g", 0, 0.2661, 0], ["F", "4i", 0.3946, 0, 0.2335], ["F", "8j", 0.1905, 0.1447, 0.573]], "relaxed_in": "r²SCAN", "starting_structure": "a guess, made by putting other elements into another crystal's structure, and relaxing or resizing it with learned potentials"}, "ground_state": {"method": "r²SCAN", "program": "dft", "energy_above_hull_meV_per_atom": 12, "magnetic_order": "ferromagnetic"}, "notes_on_the_results": {"notes": ["The plasma frequency is 0.69 eV along a, 0.32 along b and 0.21 normal to the ab plane, with a root mean square of 0.46.", "The resistivity times λ is 40.7 × 10⁻¹⁶ Ω m² along a, 154 along b and 301 normal to the ab plane, with a harmonic mean of 87.2.", "The mean plasma frequency is 0.46 eV for the majority spin and 0.00 eV for the minority spin, which add in squares. In these sums the two spins have 1.03 and 0.00 states per eV and atom. With one relaxation time, the current's spin polarisation is 100%, in favour of the majority spin.", "The remaining notes are on the crystal's structure and ground state.", "Its Eu has a moment of about 6 μB, which marks it as trivalent, or nearly so. The real trivalent ion has no moment in its ground state, since its orbital moment, which is left out here, cancels its spin. r²SCAN also puts its one empty majority-spin 4f level at or just above the Fermi level, which closes any real gap or makes it far too narrow.", "The ground state's Fermi level lies about 0.1 eV below a gap of about 0.4 eV, with 1 hole between them for every 11 atoms. r²SCAN puts europium's filled 4f states too high, which often closes a gap, and then makes its magnetic order unreliable. In that functional the crystal's electrons nearly fill whole bands, so the real one may well be a semiconductor."]}, "run_times": {"this_property": ["r²SCAN single point with band energies, 6 runs (11 atoms, 588 k-points, spin-polarised): from 26 s (bands at 144 k-points) to 51 s (bands at 504 k-points) on 16 vCPUs (Intel Xeon), summing to 4.2 min.", "BoltzTraP2, band interpolation and Boltzmann transport, 3 runs (11 atoms, 5 bands): from 6 s (144 irreducible k-points) to 8 s (1,008 irreducible k-points) on 4 vCPUs (AMD EPYC), summing to 20 s.", "Together these used 68 vCPU-minutes."]}}